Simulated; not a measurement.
{"step": "IrF6* → IrF5* + F*", "covered_by": "I*, 12 in the cell, or 7.6 a nm²", "face": "IrSi(011)", "about": "Part of a network of reactions for the thermal atomic layer deposition of IrSi on itself. The slab was cut from the crystal at rev-vdW-DF2's lattice (a = 5.556, b = 3.295, c = 6.265 Å), and is 7.4 Å thick, with its lowest 50% of atoms held and Si outermost. In rev-vdW-DF2 it had the lowest surface energy, by only 1 to 3%, of 38 endings of 9 low-index faces that aren't polar, each in its smallest cell, at chemical potentials midway between those of the film's equilibria with its two neighbouring solids. In rev-vdW-DF2's tests of this slab with Cl, CO and an adatom, a finer k-mesh than the energies' moved an energy of adsorption by up to 0.03 eV (1.6%), and more held layers by 0.07 eV (4.1%), where the percentages are of those energies' mean size.", "method": "Plane-wave PAW DFT in our DFT code. rev-vdW-DF2 made the structures and vibrations, from starts that learned potentials proposed, and r²SCAN+rVV10, optB88-vdW and RPBE are single points on those structures. optB88-vdW is close kin to rev-vdW-DF2, so their agreement shows little. RPBE has no dispersion, so it binds large fragments too weakly, to the slab and to each other. A star marks what is adsorbed. Energies are electronic, with no zero-point energy unless they say so. PET-MAD ran with D3 dispersion. The slab is Ir48Si48, with its lowest 48 atoms held, in a cell of 1.57 nm² by 25 Å, with a dipole correction. Its k-mesh is 2×2 shifted for structures and 2×2 shifted for energies, which are extrapolated from a Gaussian smearing of 0.2 eV. Each energy had a search for lower electronic states. rev-vdW-DF2's also tested for a magnet, and the other methods have spin only where it found one. In a bond or a structure the slab's atoms are marked (s) and the layer's (l), and z is from the slab's highest atom under the layer alone. Atoms count as bonded within 1.22 times the sum of their covalent radii plus 0.1 Å, and hollows of different stacking aren't told apart. Wavenumbers are with the slab held still, so by the reduced mass the stretch of a bond to one of its atoms is too low, by up to about half where that atom is much the lighter. The layer is held still too, so the stretch of a heavy atom's bond to one of its light atoms can be several times too low. The layer's copies are spectators, and whatever the equation names is added to them. Every structure has that same count, which stay whole on the slab but are arranged anew, and its energy is taken against the layer alone, as its own search arranged it, which needn't be the lowest way. What is added can squeeze the spectators into the rest of a small cell, which can cost more than on a wide face at this coverage. Only a metal atom that is added, bare or in a complex, may bond to spectators, and not if one of its ligands is their like. Any other bond to one counts as another species, and so as another step. Whether such a layer would form, or last at a process's temperature, isn't tested here. Each reactant and product is at its lowest found, in a cell of its own with the whole layer. But IrF6* was sought by landing the free molecule, so a lower form may lie behind a barrier. A path may pass through such a form, and the values still count from the given one.", "the_layer_alone_in_rev-vdW-DF2": {"copies_by_their_bonds": {"I to 2 Ir and 1 Si": 8, "I to 1 Si": 4}}, "search": "The learned potential PET-MAD began 18 scans and 40 guesses with the bonds half made, tried tops in 64 further arrangements of the spectators, and refined the lowest. DFT tried 2 of its lowest paths, and a lower one may exist. Moves between sites, of the spectators too, are taken to be faster than the step.", "known_errors": ["Against 15 barriers of small molecules on Ru, Rh, Ir and NiAl, derived from measurements (three are those of functionals that match molecular beams, one of them RPBE), the mean absolute error was 0.41 eV (46% of the mean size) in rev-vdW-DF2, 0.50 (55%) in r²SCAN+rVV10, 0.35 (39%) in optB88-vdW and 0.16 (18%) in RPBE. On average rev-vdW-DF2 put the 7 from the gas 0.56 eV (77%) too low, the 5 splittings on the surface 0.29 eV (31%) too low and the 3 recombinations 0.28 eV (22%) too high. In rev-vdW-DF2, 29 differences between them of over 0.2 eV (0.87 on average) were 58% off, and 86% had the right sign. So rev-vdW-DF2 missed our pass mark (0.2 eV and 25%, with differences under 50% off and 85% right in sign). RPBE met it. Trends between faces are barely tested. No measured case had a halogen, a precursor or a large ligand, or was on Mo or a silicide.", "In all 26 whole reactions that were checked against tabulated enthalpies (of metal halides, carbonyls and RuO₄), all four methods put the way from the gaseous precursor to the film too far uphill, by a mean 1.6 to 1.9 eV a molecule (47% to 57% of the mean size). Their spread doesn't show this error, and how it's shared among the steps is unknown.", "That check is of clean faces. Among spectators only two values were checked, water's binding among O on Ru and CO's barrier to burning among O on Rh (with 0.44 of a layer, against the measured 0.5), and the mean absolute error was 0.18 eV (20% of the mean size) in rev-vdW-DF2, 0.33 (37%) in r²SCAN+rVV10, 0.18 (21%) in optB88-vdW and 0.27 (30%) in RPBE. These are too few for a pass.", "A lower arrangement may exist. A fragment that is no step's reactant has seldom had such a start.", "Of 161 random states and tops on covered faces, a search twice as long from another seed found one lower by over 0.1 eV for 29 (18%), by 1.12 eV at most, and only a higher one for 25. It found one for 1 of the 2 that had none.", "In 14 random cases with no spin in the narrower cells, VASP's r²SCAN+rVV10 gave the saddles' heights over their two ends within 0.008 eV of this program's on average (1.0% of their mean size), and 0.04 eV at worst."], "outcome": "The top is a saddle that was converged on DFT's forces, with a negative curvature along its mode. DFT relaxations from its two sides gave the structures before and after it. Those could stop at 0.05 eV/Å, so either may be a shelf and no true minimum.", "top_above_the_reactants_eV": {"covered": {"rev-vdW-DF2": 0.21, "r²SCAN+rVV10": 0.22, "optB88-vdW": 0.21, "RPBE": 0.11, "range": "0.11 eV, 59% of their mean size (0.01 eV without RPBE)"}, "clean": {"rev-vdW-DF2": 0.15, "r²SCAN+rVV10": 0.21, "optB88-vdW": 0.15, "RPBE": 0.3}}, "top_above_the_free_molecule_eV": {"covered": {"rev-vdW-DF2": -2.22, "r²SCAN+rVV10": -2.64, "optB88-vdW": -2.25, "RPBE": -0.35, "range": "2.29 eV, 123% of their mean size (0.42 eV without RPBE)", "signs": "agree"}, "clean": {"rev-vdW-DF2": -4.21, "r²SCAN+rVV10": -4.66, "optB88-vdW": -4.45, "RPBE": -3.12}}, "rise_of_the_top_from_the_clean_face_eV": {"rev-vdW-DF2": 1.99, "r²SCAN+rVV10": 2.02, "optB88-vdW": 2.19, "RPBE": 2.77, "range": "0.78 eV, 35% of their mean size (0.20 eV without RPBE)", "signs": "agree"}, "rates": {"about": "By transition-state theory, at kT/h over the highest in free energy of the top and the two sides, with no tunnelling, diffusion or count of equivalent paths. Where two fragments meet, a constant is per site, and is to be multiplied by both coverages. The adsorbate's atoms vibrate harmonically on a rigid slab, with imaginary modes and those under 50 cm⁻¹ raised to that, which understates the entropy of what is loosely bound. They leave out the layer's own vibrations and the entropy of its arrangements. The products apart have no energy here, so no rise to them is counted.", "°C": [200, 300, 400], "forward": {"rev-vdW-DF2_zero_point_change_to_the_top_eV": -0.01, "rev-vdW-DF2_prefactor_over_the_top_at_300_°C_per_s": "3.1e+12", "log10_rate_constant_per_s": {"rev-vdW-DF2": [10.3, 10.7, 11.0], "r²SCAN+rVV10": [10.2, 10.6, 10.9], "optB88-vdW": [10.3, 10.7, 11.0], "RPBE": [11.4, 11.6, 11.7], "range": [1.2, 1.0, 0.8], "range_without_RPBE": [0.1, 0.1, 0.1]}}, "from_the_gas": {"about": "Of an ideal gas that is trapped at every collision, and then either leaves or takes this step, on 15 sites a nm². It assumes a free way to where the path begins, which may be a ready hole in the layer, so the real chance may be orders of magnitude lower.", "collisions_per_site_and_s_at_10_Pa": [4600.0, 4200.0, 3900.0], "log10_chance_per_collision_if_the_way_in_is_free": {"rev-vdW-DF2": [0.0, 0.0, 0.0], "r²SCAN+rVV10": [0.0, 0.0, 0.0], "optB88-vdW": [0.0, 0.0, 0.0], "RPBE": [-0.9, -1.3, -1.6], "range": [0.9, 1.3, 1.6], "range_without_RPBE": [0.0, 0.0, 0.0]}}}, "in_rev-vdW-DF2": {"apart": {"IrF6*": "F to 1 Si (×2)"}, "along_the_path": {"before": {"eV_against_the_top_on_the_structures_mesh": -0.22, "parting_Ir1–F5_Å": 2.19, "bonded": "F to 1 Si (×2)"}, "top": {"eV_against_the_top_on_the_structures_mesh": 0.0, "parting_Ir1–F5_Å": 2.64, "bonded": "F to 1 Si (×2)"}, "after": {"eV_against_the_top_on_the_structures_mesh": -0.5, "parting_Ir1–F5_Å": 3.22, "bonded": "F to 1 Si (×2); Ir to a spectator's I"}}, "at_the_top": {"bonds_to_the_slab_Å": {"F5–Si(s)": [1.64], "F7–Si(s)": [1.7]}, "own_bonds_Å": {"Ir1–F2": 1.89, "Ir1–F3": 2.0, "Ir1–F4": 1.93, "Ir1–F6": 1.92, "Ir1–F7": 2.14}, "bader_charge_e": -2.2, "bader_charges_e": {"Ir1": 1.76, "F2": -0.52, "F3": -0.64, "F4": -0.58, "F5": -0.87, "F6": -0.53, "F7": -0.82}, "work_function_eV": {"the_layer_alone": 4.92, "with_it": 5.81}, "moment_of_the_cell_μB": 0.58, "wavenumbers_cm-1": "44i 43 67 79 100 136 149 176 188 203 225 231 244 270 337 454 494 555 571 573 610", "to_the_nearest_spectators_Å": ["F3–I(l) 3.11", "F3–I(l) 3.13", "F5–I(l) 3.22"], "structure_Å": "Ir1 0.00 0.00 2.79; F2 -0.92 -1.23 3.89; F3 -1.53 0.20 1.53; F4 1.53 -0.05 3.97; F5 -0.52 -2.19 1.41; F6 -0.55 1.62 3.64; F7 0.93 1.45 1.52; Si(s) -0.39 -2.06 -0.22; Si(s) 0.96 1.41 -0.18; I(l) -2.17 3.25 1.49; I(l) -3.78 -1.95 1.23; I(l) 0.84 -5.11 1.22"}}, "notes": ["On the clean face, the saddle's mode hardly changes the reacting Ir–F distance, so it's mainly another motion, such as a turn, a slide or an approach to the slab."], "doubts": ["The barrier to getting through the layer from the gas has no estimate here, and may be what limits this step.", "Some of these results are doubtful; see the notes after them."], "notes_on_the_results": {"doubts": ["On PET-MAD 21 of 112 starts of IrF6* on the clean face broke up, so it may split as it lands. Its state is only the lowest that stayed whole."]}, "run_times": ["a search for a fragment's layers with the learned potential PET-MAD (116 atoms): 2,342 s on 16 vCPUs (AMD EPYC).", "anneals by molecular dynamics, and relaxations with a learned potential, and not DFT (108 atoms): 146 s on one shared H100.", "relaxations with a learned potential, and not DFT (108 atoms): 1 s on one shared H100.", "rev-vdW-DF2 relaxation of a slab in our DFT code, 3 runs (108 atoms): 186 to 190 s each on 16 vCPUs (AMD EPYC).", "rev-vdW-DF2 single point on a slab in our DFT code, with a search for lower electronic states, 4 runs (108 to 115 atoms): 35 to 1,425 s each on 16 vCPUs (AMD EPYC, Intel Xeon).", "a search for a fragment's poses with the learned potential PET-MAD (103 atoms): 620 s on 16 vCPUs (AMD EPYC).", "a search for a step's saddles with the learned potential PET-MAD, 2 runs (103 to 115 atoms): 1,423 to 3,381 s each on 16 vCPUs (AMD EPYC, Intel Xeon).", "a search for a fragment's poses among spectators with the learned potential PET-MAD (115 atoms): 382 s on 16 vCPUs (Intel Xeon).", "rev-vdW-DF2 search for a saddle and its ends in our DFT code, with the learned potential PET-MAD choosing the steps (115 atoms): 3,477 s on 16 vCPUs (Intel Xeon).", "r²SCAN+rVV10 single point on a slab in our DFT code, with a search for lower electronic states, 2 runs (108 to 115 atoms): 254 to 548 s each on 16 vCPUs (AMD EPYC, Intel Xeon).", "optB88-vdW single point on a slab in our DFT code, with a search for lower electronic states, 2 runs (108 to 115 atoms): 71 to 330 s each on 16 vCPUs (AMD EPYC, Intel Xeon).", "RPBE single point on a slab in our DFT code, with a search for lower electronic states, 2 runs (108 to 115 atoms): 31 to 709 s each on 16 vCPUs (AMD EPYC, Intel Xeon).", "rev-vdW-DF2 force constants of an adsorbate by finite differences in our DFT code, 2 runs (115 atoms): 1,501 to 2,417 s each on 16 vCPUs (Intel Xeon)."]}